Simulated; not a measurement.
{"formula": "K2PdI4", "space_group": "I4/mmm", "property": "refractive index and optical absorption", "method": {"name": "r²SCAN+rVV10 by independent particles, moved to HSE06's gap, without excitons, local fields, phonons or spin–orbit coupling", "program": "dft", "known_error": "In our tests on 54 crystals with direct gaps over 1.2 eV, it missed the refractive index measured below the gap by 3% on average, while Abbe numbers were about a quarter too high, and absorption near the edge was often only half the measured."}, "notes": ["If p, d or f levels of I form a band edge, spin–orbit coupling mixes them, which can brighten a weak or forbidden transition, though not one that parity forbids, and can shrink the spread between polarisations.", "The onsets share the error of HSE06's gap. In our tests on nine compounds of Pd, Pt or Ir without moments, none an oxide, fluoride or chloride, HSE06 missed the measured gap by 0.3 eV on average, either way.", "Coordinates of k are in the reciprocal axes of the conventional cell."], "caution": "Some of these results are doubtful; see the notes after them.", "values": {"refractive_index_at_long_wavelengths": 2.0, "electronic_permittivity": 4.01, "refractive_index_at_589_nm": 2.16, "refractive_index_at_589_nm_by_polarisation": {"across c": 2.33, "along c": 1.78}, "birefringence_at_long_wavelengths": 0.373, "birefringence_at_589_nm": 0.542, "abbe_number": null, "onset_of_direct_absorption_at_1_per_μm_eV": 2.72, "onset_above_band_gap_eV": 1.05, "onset_of_direct_absorption_at_10_per_μm_eV": 2.95, "direct_absorption_at_589_nm_per_μm": 0, "efficiency_of_an_ideal_solar_cell_0.5_μm_thick_by_direct_absorption_percent": 5.1}, "structure": {"cell": {"a": 7.931, "c": 9.017}, "sites": [["K", "4d", 0, 0.5, 0.25], ["Pd", "2a", 0, 0, 0], ["I", "8h", 0.2352, 0.2352, 0]], "relaxed_in": "r²SCAN+rVV10", "starting_structure": "a calculated one from the Alexandria database"}, "ground_state": {"method": "r²SCAN+rVV10", "program": "dft", "energy_above_hull_meV_per_atom": 37, "magnetic_order": "none"}, "notes_on_the_results": {"notes": ["Every transition is moved up by 0.86 eV, which makes the least direct gap 2.05 eV, as in HSE06. The band gap in HSE06 is 1.67 eV, and without phonons nothing is absorbed between the two.", "The transition across r²SCAN+rVV10's least direct gap, at the zone-boundary point k = (0.5, 0.5, 0), is forbidden or nearly so: its Kane energy 2|p|²/m is under 0.01 eV. The first transition at that point whose mean Kane energy is 1 eV or more lies 2.04 eV higher.", "Direct absorption that is under 1 per μm, but can still matter in a thick piece, begins at the least direct gap of 2.05 eV.", "Some polarisation reaches 1 per μm at 2.71 eV, and at 5.38 eV all of them do, a spread of 2.67 eV. By axis, it is first reached at 2.71 eV across c and 5.38 eV along c.", "Up to 9 eV, the mean ε₂, smoothed by 0.1 eV, has peaks of 4.0 at 3.1 eV, 2.9 at 4.2 eV, 1.6 at 5.4 eV and 6.2 at 8.3 eV.", "The mean index rises by 0.2116 from 656 to 486 nm, for an Abbe number of 5.5, which doesn't count, since the crystal absorbs at or near those wavelengths.", "Sunlight (AM1.5G) offers 23.4 mA/cm² above the band gap of 1.67 eV, of which a film 500 nm thick on a mirror, with no reflection at its front, absorbs 4.2 by direct transitions. With only the radiative loss of a perfect absorber with that gap, a film's efficiency would be 5.1%. With so indirect a gap a real film also absorbs with a phonon's help, as silicon does, and could be far more efficient.", "Spin–orbit coupling, which is left out, narrows the least direct gap by 0.09 eV, and may move the onsets by as much.", "The remaining notes are on the crystal's structure and ground state.", "In our tests on compounds of Rh, Ir, Pd, Pt or Au with oxygen or a halogen, so narrow a gap in r²SCAN+rVV10 was typically 45 to 65% narrower than HSE06's, which may itself be too wide."]}, "run_times": {"this_property": ["HSE06 single point with band energies (7 atoms, 75 k-points, bands at 5 k-points): 33 s on 16 vCPUs (Intel Xeon).", "r²SCAN+rVV10 single point with independent-particle optics (7 atoms, 75 k-points, 105 bands, k·p interpolation between the k-points): 33 s on 4 vCPUs (AMD EPYC).", "r²SCAN+rVV10 single point with independent-particle optics (7 atoms, 75 k-points, 1 k-point for the optics, 18 empty bands): 16 s on 4 vCPUs (AMD EPYC).", "Together these used 12 vCPU-minutes."]}}